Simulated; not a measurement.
{"what": "the Ti 2p, O 1s and Si 2p XPS lines at a defect", "defect": "Ti in place of Hf", "place": "0.4 Å into the amorphous HfO₂ from interface 2, amorphous HfO₂ over amorphous SiO₂", "stack": "amorphous HfO₂ on amorphous SiO₂", "model": "The clean cell has 225 atoms and is 11.0 × 11.0 Å in the plane. It repeats 12 Å of amorphous HfO₂ and 12 Å of amorphous SiO₂, with no vacuum. The periodic stack has 12 Å of amorphous HfO₂ and 12 Å of amorphous SiO₂, with two abrupt interfaces and no hydrogen. Both glasses were melted and quenched together, with walls to keep their cations from mixing, on the learned potential NEP89, and then annealed on the learned potential PET-MAD, while a restraint kept the layers from polarising along the normal. This one was chosen from 12 that r²SCAN relaxed, by their energies, gaps, built-in fields and odd coordinations. r²SCAN aged it by keeping whichever of 441 local disturbances lowered it, and relaxed its atoms and its period at a fixed area. It is one model of many possible local structures.", "method": "XPS binding energies by ΔSCF in VASP 6.6.1, with plane waves to 420 eV and PAW potentials, in the screened hybrid HSE06, the meta-GGA r²SCAN and the GGA PBEsol, each self-consistent. A binding energy is the total energy with one core electron taken from one atom, less the ground state's, with the atoms held. The valence electrons relax about the hole. The hole is spherical and has no spin, and the other core electrons are frozen, so there are no multiplets, spin–orbit splittings, satellites or widths. The structures were relaxed beforehand in our DFT code's HSE06. The runs have the one k-point (¼, ¼, ¼). The electron leaves the cell, and the hole's periodic images are removed by this study's own solution of Komsa and Pasquarello's model, with the layers' calculated optical permittivities. That leaves a lone hole at its nearest interface, with the thick layer on each side going on for ever, and with any layer of under 8.5 Å between them as it is. No layer has free carriers. The defect has the lowest form that a search found near its site, from starts that were built by rule or proposed by learned potentials. It's named as it was built, and its bonds show what it became. Only a few of the added and near atoms have a hole. Most near ones were picked for a bond to an added atom or for the largest change of their potential in our DFT code, so they aren't typical. Each charge has the spin that a search for lower electronic states found in our DFT code, and keeps it with the hole. Of the charges that stayed at the defect, those given are up to three that HSE06 has lowest as the Fermi level crosses the gap of amorphous HfO₂, with the one at its top, and the neutral one of a bare O vacancy. None under −4 was tried, and those over +4 only for some impurities and added protons. The defect's own images are removed by that model too, with static permittivities, and its cell is lined up with the clean stack at the far atoms. The PAW files are Hf_sv_GW, O, Si_GW and Ti_sv. VASP's warning from BRMIX comes once, as a charged cell's run starts from neutral atoms' densities, and is harmless there. Where mixing didn't settle, a run went on by direct minimisation, and any error from FEXCP is that first try's.", "known_errors": "Against measurements, this study's HSE06 values (r²SCAN's at metals) were off on average by 0.32 eV (28.4%) in 55 shifts of atoms at interfaces or defects (with the right sign in 50 of the 51 of 0.3 eV or more), 0.33 eV (12.1%) in 16 shifts between layers (with the right sign in 16 of the 16 of 0.3 eV or more) and 0.42 eV (42% of a typical shift of 1 eV) in 38 lines counted from another element's or from a metal's Fermi level. Our marks are 25% with nine right signs in ten for each of the first two groups, and 0.5 eV for the third. By those, the first misses. Without GeO₂'s values, whose miss led us to change Ge's PAW file, the first group was 0.29 eV (26.6%) off, and the first misses. 49 more measured values have no calculated one. A measured peak's assignment to a bonding is itself often inferred, and some were measured on another shell, as Ga's and Ge's 3d. Of the shifts in the first two groups, O's 12 were 0.50 eV (32.1%) off; Si's 36 were 0.20 eV (10.8%) off. As a test of the frozen core, HSE06's shifts between gas molecules were set against all-electron ΔSCF in PySCF: Ti 2p was, in one shift, 0.29 eV (7%) too large; O 1s was, on average over 15 shifts, 0.02 eV (1%) off; Si 2p was, on average over 5 shifts, 0.26 eV (12%) too large. In r²SCAN, a cell of twice the area moved six shifts in three clean stacks by up to 0.04 eV (4% of a shift of 1 eV), and a 4 × 4 mesh of k-points by up to 0.01. A shift between two layers includes this model's interface dipole. Its error can only be judged from the band offsets, which have the functional's own error too. In our DFT code's HSE06 its barrier for holes from amorphous HfO₂ into amorphous SiO₂, as a mean over its interfaces, is 0.37 eV (36%) under the median of 2 laboratories' measurements. Over this study's defects the size checks average 0.02, 0.03 and 0.07 eV at charges 0, ±1 and ±2 (about 9, 3 and 6% of the initial-state changes), though far-reaching forms have none. At ±3 and ±4, where few have one, the correction for the defect's images averages 0.4 eV (25%). No higher charge has one, so those are the least sure. ", "notes": ["With the defect in charge −1, 8 bonds beyond the defect's own atoms have formed or broken, so the changes include a rearrangement of the stack.", "With the defect in charge −3, O170 lies 2.0 Å from its own site in the clean stack; 20 bonds beyond the defect's own atoms have formed or broken, so the changes include a rearrangement of the stack.", "With the defect in charge −4, O170 lies 1.9 Å from its own site in the clean stack; 20 bonds beyond the defect's own atoms have formed or broken, so the changes include a rearrangement of the stack. ", "An unpaired electron splits the lines of the atoms that it lies on, and the values are of the mean.", "A hole and its periodic images can pull an empty level under the filled ones, and the lowest state then has electrons in that level, which sudden photoemission need not put there. Where that happened or was likely, or the run didn't settle, the value is instead that of the state which direct minimisation reaches from the ground state's orbitals, with no empty bands, of which VASP warns. That is so in r²SCAN and PBEsol for Ti226 in charge 0.", "No value is given where the hole pulls an empty level under the filled ones, and draws electrons into it, which sudden photoemission need not do. That is so in r²SCAN and PBEsol for Ti226 in charge −1.", "No value is given where the hole moves an electron from one of the defect's orbitals to another, which sudden photoemission need not do. That is so in HSE06, r²SCAN and PBEsol for Ti226 in charge −3."], "conventions": "A shift is positive where the binding energy is higher, and counts from a layer's mean line in the clean stack: O 1s from that of the amorphous HfO₂ and Si 2p from that of the amorphous SiO₂. A mean line is that of the layer's regular inner atoms, with their mean initial state and the mean screening of up to three of them. A shift's initial-state part is that of the core's Kohn–Sham level in the ground state, and its final-state part is the rest, which comes from how the hole is screened. Each binding energy is calculated as a difference from the same line in a gas, and put on an absolute scale by the measured Ti 2p₃/₂ at 465.4 eV in TiCl₄ (as given in Kahk, Faraday Discuss., 236, 364, 2022), O 1s at 539.9 eV in H₂O (as given in Huang, J. Chem. Theory Comput., 20, 7990, 2024) and Si 2p at 107.3 eV in SiH₄ (as given in Ozaki, arXiv:1607.05544, 2016). A shift uses no measured value. The valence edge of amorphous HfO₂ is its bulk's, at the layer's middle in the clean stack, in each functional's own bands, and a crystal's includes spin–orbit coupling. Its distance from this cell's last filled level is our DFT code's, with r²SCAN's for PBEsol. A measurement from the Fermi level is higher by that level's height over the edge. An IAO charge is an atom's charge in our DFT code's intrinsic atomic orbitals, in HSE06, without the hole. Atoms keep their numbers in the clean stack. A depth counts from the plane that divides two layers, which an interface's own atoms can lie on either side of. Interface 1 is amorphous HfO₂ under amorphous SiO₂. Interface 2 is amorphous HfO₂ over amorphous SiO₂. Added atoms follow the last. A change is an atom's binding energy with the defect, less its own in the clean stack. Places in Å count from the defect's centre, with z across the layers. In the model of the images the defect is three Gaussian charges of either sign, at that centre and 4 Å above and below it, which add up to its own and are fitted to the far atoms' levels. A size check is what a cell of twice the area, relaxed again, would add to a line's initial-state part, going by the potential at that atom in our DFT code's HSE06. The values don't include it.", "mean_lines_of_the_clean_stack": [{"line": "O 1s", "layer": "amorphous HfO₂", "inner_atoms": 38, "of_which_a_hole_counts_in_the_mean": 3, "shift_eV": "the zero", "O 1s binding energy from the valence edge of amorphous HfO₂, eV": {"HSE06": 527.54, "r²SCAN": 528.27, "PBEsol": 528.68}, "standard_deviation_of_their_initial_state_shifts_in_PBEsol_eV": 0.28, "slope_of_the_layer's_initial_state_shifts_along_z_in_PBEsol_eV_per_nm": -0.24, "part of the line that is screening by the other layers, in the continuum model, eV": 0.06}, {"line": "Si 2p", "layer": "amorphous SiO₂", "inner_atoms": 16, "of_which_a_hole_counts_in_the_mean": 3, "shift_eV": "the zero", "Si 2p binding energy from the valence edge of amorphous HfO₂, eV": {"HSE06": 100.16, "r²SCAN": 100.88, "PBEsol": 100.97}, "standard_deviation_of_their_initial_state_shifts_in_PBEsol_eV": 0.2, "slope_of_the_layer's_initial_state_shifts_along_z_in_PBEsol_eV_per_nm": -0.17, "part of the line that is screening by the other layers, in the continuum model, eV": -0.11}, {"line": "O 1s", "layer": "amorphous SiO₂", "inner_atoms": 34, "of_which_a_hole_counts_in_the_mean": 3, "shift_eV": {"HSE06": 1.75, "r²SCAN": 1.81, "PBEsol": 1.71}, "O 1s binding energy from the valence edge of amorphous HfO₂, eV": {"HSE06": 529.28, "r²SCAN": 530.08, "PBEsol": 530.39}, "standard_deviation_of_their_initial_state_shifts_in_PBEsol_eV": 0.18, "slope_of_the_layer's_initial_state_shifts_along_z_in_PBEsol_eV_per_nm": -0.17, "part of the line that is screening by the other layers, in the continuum model, eV": -0.1}], "the_same_atoms_in_the_clean_stack": [{"atom": "O170", "place": "0.1 Å into the amorphous SiO₂ from interface 2", "bonds_angstrom": {"Si138": 1.633, "Hf21": 2.034, "Hf5": 2.54}, "bond_angles_degrees": [92, 132, 135], "iao_charge": -0.86, "O 1s shift, eV": {"HSE06": 0.97, "r²SCAN": 1.0, "PBEsol": 0.91}, "parts_of_PBEsol's_shift_eV": {"initial_state": 0.32, "final_state": 0.59}}, {"atom": "Si138", "place": "1.4 Å into the amorphous SiO₂ from interface 2", "bonds_angstrom": {"O67": 1.591, "O213": 1.618, "O60": 1.622, "O170": 1.633}, "iao_charge": 1.77, "Si 2p shift, eV": {"HSE06": -0.26, "r²SCAN": -0.28, "PBEsol": -0.29}, "parts_of_PBEsol's_shift_eV": {"initial_state": 0.05, "final_state": -0.34}}], "with_the_defect": [{"charge": "0", "net_spin_moment_mu_B": 0, "Fermi levels at which our DFT code's HSE06 has it lowest of the charges that stayed at the defect, in eV over the valence edge of amorphous HfO₂ where that layer comes nearest, in a gap of 5.55 eV": [0.0, 3.19], "place": "0.4 Å into the amorphous HfO₂ from interface 2", "new_bonds_angstrom": {"Hf22–O216": 2.35, "O62–Ti226": 2.27, "O85–Ti226": 2.04, "O102–Ti226": 1.97, "O115–Ti226": 1.95, "O170–Ti226": 1.78, "O187–Ti226": 1.89}, "broken_bonds_angstrom": {"Hf5–O170": 3.29}, "atoms_with_a_hole": [{"atom": "Ti226", "which": "added", "place": "0.4 Å into the amorphous HfO₂ from interface 2", "bonds_angstrom": {"O170": 1.78, "O187": 1.886, "O115": 1.954, "O102": 1.971, "O85": 2.037, "O62": 2.268}, "iao_charge": 1.59, "Ti 2p₃/₂ binding energy from the valence edge of amorphous HfO₂, eV": {"HSE06": 456.24, "r²SCAN": 456.59, "PBEsol": 456.89}, "size_check_eV": 0.08}, {"atom": "O170", "which": "bonded to the added Ti", "place": "0.6 Å into the amorphous SiO₂ from interface 2", "bonds_angstrom": {"Si138": 1.627, "Ti226": 1.78}, "bond_angles_degrees": [170], "iao_charge": -0.8, "O 1s shift, eV": {"HSE06": 0.73, "r²SCAN": 0.73, "PBEsol": 0.63}, "parts_of_PBEsol's_shift_eV": {"initial_state": 0.33, "final_state": 0.3}, "change_eV": {"HSE06": -0.25, "r²SCAN": -0.27, "PBEsol": -0.28}, "parts_of_PBEsol's_change_eV": {"initial_state": 0.01, "final_state": -0.29}, "size_check_eV": 0.03}, {"atom": "Si138", "which": "3.4 Å from the defect's centre", "place": "1.5 Å into the amorphous SiO₂ from interface 2", "bonds_angstrom": {"O67": 1.577, "O60": 1.617, "O213": 1.623, "O170": 1.627}, "iao_charge": 1.8, "Si 2p shift, eV": {"HSE06": -0.39, "r²SCAN": -0.42, "PBEsol": -0.42}, "parts_of_PBEsol's_shift_eV": {"initial_state": -0.04, "final_state": -0.38}, "change_eV": {"HSE06": -0.14, "r²SCAN": -0.14, "PBEsol": -0.13}, "parts_of_PBEsol's_change_eV": {"initial_state": -0.09, "final_state": -0.04}, "size_check_eV": 0.07}], "near_atoms_angstrom": {"Ti226": [0.0, 0.0, 0.0], "O170": [1.42, -0.48, -0.95], "O187": [0.66, 1.01, 1.45], "O115": [-1.64, 0.32, 1.02], "O102": [0.24, -1.52, 1.23], "O85": [-0.35, 1.95, -0.47], "O62": [-1.55, -0.73, -1.49], "Hf31": [-1.1, 2.24, 1.67], "O208": [-0.29, -2.86, -0.99], "Hf15": [0.27, -0.53, 3.01], "Si150": [-1.78, -2.34, -0.95], "O216": [-2.36, -2.32, 0.58], "Si138": [2.6, -1.19, -1.83], "Si146": [-1.48, 2.85, -1.2], "Si132": [-2.86, 0.24, -1.96], "O63": [2.41, -0.11, 2.57], "O118": [-2.38, 1.8, -2.06]}, "PBEsol's initial-state changes of the near atoms' lines, with no hole, eV": {"O170 1s": 0.01, "O187 1s": 0.28, "O115 1s": 0.08, "O102 1s": -0.15, "O85 1s": 0.02, "O62 1s": -0.22, "Hf31 4f": 0.01, "O208 1s": -0.89, "Hf15 4f": 0.08, "Si150 2p": -0.19, "O216 1s": 0.47, "Si138 2p": -0.09, "Si146 2p": -0.07, "Si132 2p": 0.04, "O63 1s": 0.0, "O118 1s": -0.02}}, {"charge": "−1", "net_spin_moment_mu_B": 1, "hirshfeld_spins_in_dft's_HSE06": {"Ti226": 0.88}, "Fermi levels at which our DFT code's HSE06 has it lowest of the charges that stayed at the defect, in eV over the valence edge of amorphous HfO₂ where that layer comes nearest, in a gap of 5.55 eV": [3.2, 4.66], "place": "at interface 2", "new_bonds_angstrom": {"Hf15–O115": 2.68, "Hf22–O102": 2.15, "Hf35–O55": 2.41, "Hf37–O186": 2.6, "O62–Ti226": 2.24, "O85–Ti226": 2.02, "O115–Ti226": 1.96, "O170–Ti226": 1.88, "O187–Ti226": 2.11, "O208–Ti226": 2.39}, "broken_bonds_angstrom": {"Hf5–O170": 2.84, "Hf15–O55": 3.07, "Hf28–O212": 2.84, "Hf35–O43": 3.14}, "atoms_with_a_hole": [{"atom": "Ti226", "which": "added", "place": "at interface 2", "bonds_angstrom": {"O170": 1.881, "O115": 1.964, "O85": 2.017, "O187": 2.108, "O62": 2.238, "O208": 2.394}, "iao_charge": 1.44, "Ti 2p₃/₂ binding energy from the valence edge of amorphous HfO₂, eV": {"HSE06": 454.2}}, {"atom": "O170", "which": "bonded to the added Ti", "place": "0.2 Å into the amorphous SiO₂ from interface 2", "bonds_angstrom": {"Si138": 1.609, "Ti226": 1.881}, "bond_angles_degrees": [140], "iao_charge": -0.9, "O 1s shift, eV": {"HSE06": 0.42, "r²SCAN": 0.47, "PBEsol": 0.44}, "parts_of_PBEsol's_shift_eV": {"initial_state": -0.08, "final_state": 0.52}, "change_eV": {"HSE06": -0.55, "r²SCAN": -0.52, "PBEsol": -0.48}, "parts_of_PBEsol's_change_eV": {"initial_state": -0.39, "final_state": -0.09}}, {"atom": "Si138", "which": "3.3 Å from the defect's centre", "place": "1.4 Å into the amorphous SiO₂ from interface 2", "bonds_angstrom": {"O67": 1.594, "O170": 1.609, "O60": 1.623, "O213": 1.627}, "iao_charge": 1.77, "Si 2p shift, eV": {"HSE06": -0.51, "r²SCAN": -0.52, "PBEsol": -0.5}, "parts_of_PBEsol's_shift_eV": {"initial_state": -0.16, "final_state": -0.34}, "change_eV": {"HSE06": -0.25, "r²SCAN": -0.24, "PBEsol": -0.21}, "parts_of_PBEsol's_change_eV": {"initial_state": -0.2, "final_state": -0.01}}], "near_atoms_angstrom": {"Ti226": [0.0, 0.0, 0.0], "O170": [1.74, -0.67, -0.22], "O115": [-1.44, 0.14, 1.33], "O85": [-0.29, 1.99, -0.17], "O187": [0.76, 0.93, 1.73], "O62": [-1.58, -0.67, -1.44], "O208": [-0.25, -2.36, -0.28], "Si150": [-1.78, -2.23, -0.77], "Hf31": [-1.02, 2.13, 1.97], "O102": [-0.22, -2.18, 2.39], "Hf15": [0.36, -0.49, 3.2], "Si138": [2.69, -1.29, -1.37], "Si146": [-1.44, 2.9], "Si132": [-2.87, 0.39, -1.71], "O118": [-2.29, 1.91, -1.85], "O216": [-2.77, -2.16, 0.46], "Hf28": [-3.38, -0.52, 1.45]}, "PBEsol's initial-state changes of the near atoms' lines, with no hole, eV": {"O170 1s": -0.39, "O115 1s": 0.12, "O85 1s": 0.01, "O187 1s": -0.19, "O62 1s": -0.31, "O208 1s": -0.38, "Si150 2p": -0.42, "Hf31 4f": -0.09, "O102 1s": -0.16, "Hf15 4f": -0.25, "Si138 2p": -0.2, "Si146 2p": -0.2, "Si132 2p": -0.2, "O118 1s": -0.14, "O216 1s": -0.55, "Hf28 4f": -0.29}}, {"charge": "−3", "net_spin_moment_mu_B": 1, "hirshfeld_spins_in_dft's_HSE06": {"Ti226": 0.89}, "place": "at interface 2", "new_bonds_angstrom": {"Hf12–O74": 2.75, "Hf12–O214": 2.06, "Hf14–O50": 2.3, "Hf15–O115": 2.35, "Hf15–O170": 2.16, "Hf16–O170": 2.05, "Hf22–O102": 2.0, "Hf29–O211": 2.35, "Hf35–O55": 2.17, "Hf39–O105": 2.38, "O62–Ti226": 2.32, "O85–Ti226": 2.02, "O115–Ti226": 2.12, "Si138–Ti226": 2.67, "O187–Ti226": 2.03, "O208–Ti226": 2.16}, "broken_bonds_angstrom": {"Hf5–O214": 3.69, "Hf7–O211": 3.07, "Hf9–O204": 3.28, "Hf11–O69": 3.14, "Hf12–O194": 3.62, "Hf15–O55": 3.43, "Hf20–O50": 2.99, "Hf28–O212": 3.09, "Hf35–O43": 3.33, "Si138–O170": 3.05}, "atoms_with_a_hole": [{"atom": "Ti226", "which": "added", "place": "at interface 2", "bonds_angstrom": {"O85": 2.024, "O187": 2.032, "O115": 2.122, "O208": 2.16, "O62": 2.32, "Si138": 2.673}, "iao_charge": 1.29}, {"atom": "O170", "which": "2.8 Å from the defect's centre", "place": "1.7 Å into the amorphous HfO₂ from interface 2", "bonds_angstrom": {"Hf16": 2.054, "Hf15": 2.157, "Hf5": 2.294}, "bond_angles_degrees": [107, 113, 138], "iao_charge": -0.84, "O 1s shift, eV": {"HSE06": -1.13, "r²SCAN": -1.11, "PBEsol": -1.06}, "parts_of_PBEsol's_shift_eV": {"initial_state": -0.88, "final_state": -0.18}, "change_eV": {"HSE06": -2.1, "r²SCAN": -2.11, "PBEsol": -1.98}, "parts_of_PBEsol's_change_eV": {"initial_state": -1.2, "final_state": -0.78}}, {"atom": "Si138", "which": "bonded to the added Ti", "place": "1.3 Å into the amorphous SiO₂ from interface 2", "bonds_angstrom": {"O67": 1.634, "O60": 1.666, "O213": 1.709, "Ti226": 2.673}, "iao_charge": 1.04, "Si 2p shift, eV": {"HSE06": -2.14, "r²SCAN": -2.21, "PBEsol": -2.05}, "parts_of_PBEsol's_shift_eV": {"initial_state": -1.25, "final_state": -0.8}, "change_eV": {"HSE06": -1.88, "r²SCAN": -1.93, "PBEsol": -1.76}, "parts_of_PBEsol's_change_eV": {"initial_state": -1.3, "final_state": -0.46}}], "near_atoms_angstrom": {"Ti226": [0.0, 0.0, 0.0], "O85": [-0.55, 1.94, -0.22], "O187": [0.72, 1.0, 1.61], "O115": [-1.51, 0.11, 1.48], "O208": [-0.39, -2.12, -0.13], "O62": [-1.75, -0.54, -1.43], "Si138": [2.09, -1.08, -1.27], "O170": [1.59, -1.64, 1.68], "Si150": [-1.92, -2.05, -0.68], "Hf15": [0.21, -0.55, 2.94], "Hf31": [-1.17, 2.15, 1.97], "O102": [-0.75, -2.22, 2.54], "Si146": [-1.64, 2.96, -0.85], "Si132": [-3.05, 0.5, -1.64], "O216": [-2.98, -2.02, 0.49], "O60": [1.67, -2.4, -2.2], "Hf16": [0.69, -3.44, 1.25]}, "PBEsol's initial-state changes of the near atoms' lines, with no hole, eV": {"O85 1s": -0.33, "O187 1s": -0.6, "O115 1s": -0.31, "O208 1s": -0.62, "O62 1s": -0.91, "Si138 2p": -1.3, "O170 1s": -1.2, "Si150 2p": -0.77, "Hf15 4f": -0.77, "Hf31 4f": -0.49, "O102 1s": -0.98, "Si146 2p": -0.59, "Si132 2p": -0.56, "O216 1s": -0.81, "O60 1s": -1.12, "Hf16 4f": -0.36}}, {"charge": "−4", "net_spin_moment_mu_B": 2, "hirshfeld_spins_in_dft's_HSE06": {"Ti226": 1.63}, "Fermi levels at which our DFT code's HSE06 has it lowest of the charges that stayed at the defect, in eV over the valence edge of amorphous HfO₂ where that layer comes nearest, in a gap of 5.55 eV": [5.21, 5.55], "place": "at interface 2", "new_bonds_angstrom": {"Hf12–O74": 2.79, "Hf12–O214": 2.05, "Hf14–O50": 2.31, "Hf15–O115": 2.27, "Hf15–O170": 2.17, "Hf16–O170": 2.07, "Hf22–O102": 1.99, "Hf29–O211": 2.35, "Hf35–O55": 2.15, "Hf39–O105": 2.37, "O62–Ti226": 2.44, "O85–Ti226": 2.2, "O115–Ti226": 2.25, "Si138–Ti226": 2.61, "O170–Ti226": 2.67, "O187–Ti226": 2.14, "O208–Ti226": 2.28}, "broken_bonds_angstrom": {"Hf5–O214": 3.67, "Hf7–O211": 3.06, "Hf9–O204": 3.26, "Hf11–O69": 3.14, "Hf12–O194": 3.64, "Hf15–O55": 3.46, "Hf20–O50": 2.98, "Hf28–O212": 3.12, "Hf35–O43": 3.34, "Si138–O170": 3.05}, "atoms_with_a_hole": [{"atom": "Ti226", "which": "added", "place": "at interface 2", "bonds_angstrom": {"O187": 2.136, "O85": 2.195, "O115": 2.253, "O208": 2.28, "O62": 2.443, "Si138": 2.612, "O170": 2.672}, "iao_charge": 0.99, "Ti 2p₃/₂ binding energy from the valence edge of amorphous HfO₂, eV": {"HSE06": 450.1, "r²SCAN": 451.52, "PBEsol": 452.42}}, {"atom": "O170", "which": "bonded to the added Ti", "place": "1.6 Å into the amorphous HfO₂ from interface 2", "bonds_angstrom": {"Hf16": 2.068, "Hf15": 2.167, "Hf5": 2.313, "Ti226": 2.672}, "iao_charge": -0.85, "O 1s shift, eV": {"HSE06": -1.45, "r²SCAN": -1.42, "PBEsol": -1.33}, "parts_of_PBEsol's_shift_eV": {"initial_state": -1.12, "final_state": -0.21}, "change_eV": {"HSE06": -2.43, "r²SCAN": -2.42, "PBEsol": -2.24}, "parts_of_PBEsol's_change_eV": {"initial_state": -1.44, "final_state": -0.8}}, {"atom": "Si138", "which": "bonded to the added Ti", "place": "1.3 Å into the amorphous SiO₂ from interface 2", "bonds_angstrom": {"O67": 1.651, "O60": 1.69, "O213": 1.735, "Ti226": 2.612}, "iao_charge": 0.96, "Si 2p shift, eV": {"HSE06": -2.79, "r²SCAN": -2.87, "PBEsol": -2.66}, "parts_of_PBEsol's_shift_eV": {"initial_state": -1.92, "final_state": -0.74}, "change_eV": {"HSE06": -2.53, "r²SCAN": -2.58, "PBEsol": -2.37}, "parts_of_PBEsol's_change_eV": {"initial_state": -1.97, "final_state": -0.4}}], "near_atoms_angstrom": {"Ti226": [0.0, 0.0, 0.0], "O187": [0.63, 1.15, 1.69], "O85": [-0.65, 2.09, -0.16], "O115": [-1.62, 0.23, 1.54], "O208": [-0.52, -2.21, -0.18], "O62": [-1.87, -0.53, -1.48], "Si138": [2.04, -0.98, -1.31], "O170": [1.46, -1.53, 1.63], "Hf15": [0.08, -0.44, 2.9], "Si150": [-2.03, -2.01, -0.7], "Hf31": [-1.23, 2.25, 1.94], "O102": [-2.13, 2.52], "Si132": [-3.12, 0.56, -1.65], "Si146": [-1.74, 3.05, -0.84], "Hf16": [0.56, -3.35, 1.22], "O60": [1.66, -2.34, -2.24], "O213": [3.26, -1.61, -0.26]}, "PBEsol's initial-state changes of the near atoms' lines, with no hole, eV": {"O187 1s": -1.16, "O85 1s": -1.12, "O115 1s": -0.75, "O208 1s": -1.21, "O62 1s": -1.43, "Si138 2p": -1.97, "O170 1s": -1.44, "Hf15 4f": -1.16, "Si150 2p": -1.19, "Hf31 4f": -0.86, "O102 1s": -1.26, "Hf16 4f": -0.64, "O60 1s": -1.64, "O213 1s": -0.62}}], "agreement_of_the_functionals_on_the_changes": {"margin": 0.1, "all methods": {"on_each_atom's_sign": {"agree": 8, "disagree": 0}, "on_each_pair's_order": {"agree": 25, "disagree": 0, "too_close_to_tell": 3}}, "r²SCAN against HSE06": {"on_each_atom's_sign": {"agree": 8, "disagree": 0}, "on_each_pair's_order": {"agree": 25, "disagree": 0, "too_close_to_tell": 3}, "mean_difference": -0.01, "mean_absolute_difference_as_percent_of_the_mean_size": 1.8, "mean_absolute_difference_in_changes_between_atoms_as_percent_of_their_mean_size": 2.8}, "PBEsol against HSE06": {"on_each_atom's_sign": {"agree": 8, "disagree": 0}, "on_each_pair's_order": {"agree": 25, "disagree": 0, "too_close_to_tell": 3}, "mean_difference": 0.085, "mean_absolute_difference_as_percent_of_the_mean_size": 7.3, "mean_absolute_difference_in_changes_between_atoms_as_percent_of_their_mean_size": 7.5}}, "median minutes for one hole on 32 CPUs, with each functional starting from the last one's orbitals": {"PBEsol": 5.5, "r²SCAN": 6.4, "HSE06": 41.5}, "run_times": ["single points of the ground state in VASP, in PBEsol, then r²SCAN, then HSE06, 5 runs (225 atoms): 2,251 to 8,441 s each on 32 vCPUs (AMD EPYC, Intel Xeon).", "single points with a core hole in VASP, in PBEsol, then r²SCAN, then HSE06, 23 runs (225 atoms): 1,826 to 8,794 s each on 32 vCPUs (AMD EPYC, Intel Xeon).", "single points with a core hole in VASP, in PBEsol, then r²SCAN, 4 runs (225 atoms): 1,457 to 4,382 s each on 32 vCPUs (AMD EPYC, Intel Xeon).", "single points with a core hole and no empty bands in VASP, from PBEsol's ground state, in PBEsol, then r²SCAN (225 atoms): 1,112 s on 32 vCPUs (Intel Xeon)."]}